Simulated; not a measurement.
{"formula": "Ba4Ag3Ge20", "space_group": "Pm-3n", "property": "sound speeds, the Debye temperature, and rough estimates of the thermal conductivity", "method": {"name": "Christoffel's equation for sound, starting from the crystal as relaxed in PBE+D3", "program": "dft", "run_in": "PBE+D3", "by_quantity": ["Debye temperature, longitudinal speed of sound, transverse speed of sound: PBE+D3, from the elastic constants"], "in_general": "The elastic constants, from strained cells in the ground state's own method, give the speeds and the Debye temperature. Cahill's model gives the conductivity of a glass, and Slack's formula a rough one for the crystal, with no scattering calculated and the anharmonicity guessed from Poisson's ratio. In our test on 51 measured crystals, with r²SCAN's elastic constants, Slack's was typically off by a factor of 2.6, either way. The ground state's own program gives the stresses. Our own scripts fit the elastic constants to them, and apply the published formulas."}, "caution": "Some of these results are doubtful; see the notes after them.", "structure": {"cell": {"a": 10.86}, "sites": [["Ba", "2a", 0, 0, 0], ["Ba", "6c", 0.25, 0, 0.5], ["Ag", "6d", 0.25, 0.5, 0], ["Ge", "16i", 0.183, 0.183, 0.183], ["Ge", "24k", 0, 0.1153, 0.308]], "relaxed_in": "PBE+D3", "starting_structure": "a calculated one from the Materials Project"}, "values": {"longitudinal_sound_speed_of_a_polycrystal_in_km/s": 3.83, "shear_sound_speed_of_a_polycrystal_in_km/s": 1.94, "Debye_mean_of_the_sound_speeds_in_km/s": 2.17, "highest_sound_speed_in_any_direction_in_km/s": 3.97, "lowest_sound_speed_in_any_direction_in_km/s": 1.68, "acoustic_impedance_of_a_polycrystal_in_MRayl": 23.1, "Debye_temperature_from_the_elastic_constants_in_K": 225, "least_lattice_thermal_conductivity_at_300_K_by_Cahill's_model_in_W/(m_K)": 0.5, "lattice_thermal_conductivity_at_300_K_by_Slack's_formula_in_W/(m_K)": null}, "notes_on_the_results": {"notes": ["Sound, from the elastic constants by the DFT code's PBE+D3: in a polycrystal 3.83 km/s lengthwise and 1.94 in shear, from a bulk modulus of 58.4 GPa, a shear modulus of 22.7 GPa and a density of 6.03 g/cm³. Its acoustic impedance is 23.1 MRayl.", "The three waves' speeds in km/s are 3.66, 2.14 and 2.14 along a. Over all directions they range from 1.68 to 3.97.", "Debye temperature: 225 K, from a mean speed of 2.17 km/s, which is over the single crystal's directions and weights the slowest waves most.", "Cahill's model gives 0.50 W/(m K) at 300 K for the conductivity that its lattice would have as a glass, which is roughly the least that it could have.", "In PBE+D3 it is a metal, whose electrons carry and scatter heat, so Slack's estimate is left out.", "A strain moves atoms by up to 0.11 Å, so a constant may depend on the strain's size."]}, "run_times": {"this_calculation": ["PBE+D3 relaxation in a fixed cell for the elastic constants, 2 runs (54 atoms, 7×7×7 k-mesh, 7 steps): 9.8 to 11 min each on 32 vCPUs (AMD EPYC).", "PBE+D3 relaxation in a fixed cell for the elastic constants, 5 runs (54 atoms, 7×7×7 k-mesh): from 80 s (2 steps) to 37 min (7 steps) on 16 vCPUs, summing to 75 min.", "PBE+D3 single point for the elastic constants (54 atoms, 7×7×7 k-mesh): 86 s on 16 vCPUs (Intel Xeon).", "Together these used 31 vCPU-hours."]}}